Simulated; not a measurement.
{"formula": "Hf3Fe2Ir", "space_group": "P4/mmm", "property": "electric field gradients and quadrupole couplings", "method": {"name": "r²SCAN", "program": "dft", "known_error": "These runs use the DFT code's usual PAW data, as the ground state did."}, "notes": ["The gradients are for atoms at rest. Vzz is the tensor's principal value of largest size. A coupling is the size of eQVzz/h, for the isotope's tabulated quadrupole moment Q (Stone, IAEA, INDC(NDS)-0833, 2021). A site's number counts its element's sites in the structure's order.", "Spin–orbit coupling is left out, which can move the gradients at and beside Hf and Ir. In our tests it moved some heavy elements' by next to nothing, and Bi's in Bi₂Se₃ by over half.", "The gradients are those of the magnetic state, whose order, uneven filling of the orbitals or slight distortion can give a site a gradient or an asymmetry that the structure's symmetry forbids. Where it makes a site's atoms differ, the largest is given. An NQR line leaves out the hyperfine field of that order, which would split it.", "The remaining notes are on the crystal's structure and ground state.", "r²SCAN puts the magnetic metals Cr, Fe and Co too low in energy beside many of their compounds, so one that has been made can seem unstable, most of all where that element is among its competing phases.", "r²SCAN can give a metal moments that are too large, or that the real one lacks, and can choose the wrong order."], "caution": "Some of these results are doubtful; see the notes after them.", "structure": {"cell": {"a": 3.172, "c": 9.668}, "sites": [["Hf", "1a", 0, 0, 0], ["Hf", "2g", 0, 0, 0.3224], ["Fe", "2h", 0.5, 0.5, 0.1676], ["Ir", "1d", 0.5, 0.5, 0.5]], "relaxed_in": "r²SCAN", "starting_structure": "a calculated one from the Alexandria database"}, "values": {"sites": {"Hf1": {"Vzz_1e21_V_per_m2": -4.05, "asymmetry": 0.0, "isotope": "177Hf", "quadrupole_coupling_size_MHz": 330, "highest_NQR_line_MHz": 70.8}, "Hf2": {"Vzz_1e21_V_per_m2": 1.26, "asymmetry": 0.0, "isotope": "177Hf", "quadrupole_coupling_size_MHz": 102, "highest_NQR_line_MHz": 21.9}, "Fe": {"Vzz_1e21_V_per_m2": 1.47, "asymmetry": 0.0}, "Ir": {"Vzz_1e21_V_per_m2": -12.4, "asymmetry": 0.0, "Vzz_axis": "along c", "isotope": "191Ir", "quadrupole_coupling_size_MHz": 246, "highest_NQR_line_MHz": 123}}}, "ground_state": {"method": "r²SCAN", "program": "dft", "energy_above_hull_meV_per_atom": 85, "magnetic_order": "ferromagnetic"}, "notes_on_the_results": {"notes": ["By Löwdin's projections in the DFT code, Ir's d orbitals hold 7.99 electrons, and dxy + dx²−y² − (dxz + dyz)/2 − dz² is +0.04, with z along the axis of Vzz. These counts move charge from anions to cations, so they compare only between sites with like neighbours, and to about 0.03 electron. A positive imbalance makes Vzz more positive, but uneven p orbitals, which aren't counted, often outweigh it.", "The gradient at Ir is less sure than the known error says.", "At Hf1, Hf2 and Fe, a coarser mesh of k-points may change the gradient by up to a quarter, or by 0.04 × 10²¹ V/m² where it is small."]}, "run_times": {"this_property": ["r²SCAN single point with electric field gradients (6 atoms, 3,888 k-points, spin-polarised): 57 s on 16 vCPUs (Intel Xeon).", "r²SCAN single point with electric field gradients on a coarser k-mesh as a check (6 atoms, 1,960 k-points, spin-polarised): 2.7 min on 4 vCPUs (Intel Xeon).", "r²SCAN single point (6 atoms, 968 k-points, spin-polarised): 1.9 min on 4 vCPUs (Intel Xeon).", "Together these used 34 vCPU-minutes."]}}